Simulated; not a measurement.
{"formula": "CeZn2", "space_group": "Imma", "property": "relaxed structure and formation energy", "method": {"name": "r²SCAN", "program": "dft", "known_error": "On alloys and other crystals with few anions or none in our tests, it missed measured formation enthalpies by 0.05 eV per atom and volumes by 1.5% on average."}, "notes": ["The hull is built from a list of measured and predicted phases of these elements, in the same method. Most of those were relaxed by a learned potential and then loosely by DFT, which in a few left the potential's cell as it was.", "The states at the Fermi level are averaged over about 0.1 eV.", "The formation energy is relative to fcc Ce and hcp Zn.", "r²SCAN leaves the 4f electron of trivalent Ce at the Fermi level, which can make an insulator a metal. A partly filled 4f shell has several states in r²SCAN, and a calculation can end in one that is up to 0.1 eV per atom above the lowest.", "r²SCAN can give a metal moments that are too large, or that the real one lacks, and can choose the wrong order.", "The moment on Ce is the spin alone, without the orbital moment, which opposes the spin and is usually larger."], "caution": "Some of these results are doubtful; see the notes after them.", "values": {"formation_energy_eV_per_atom": -0.351, "energy_above_hull_meV_per_atom": 0, "cohesive_energy_eV_per_atom": 2.66, "band_gap_eV": 0.0, "states_at_fermi_level_per_eV_per_atom": 1.04, "unenhanced_sommerfeld_coefficient_mJ_per_K2_per_mol_of_atoms": 2.46, "density_g_per_cm3": 7.08, "volume_Å3_per_atom": 21.19, "magnetic_order": "antiferromagnetic", "kind_of_order_is_decided_in_this_method": false, "net_moment_μB_per_formula_unit": 0.0, "dimensions_of_bonding": 3, "is_polar": false, "nearest_neighbours_Å": {"Zn–Zn": 2.6, "Ce–Zn": 3.11}, "neighbours": {"Ce": "12 Zn at 3.11 to 3.40 Å and 4 Ce (2 at 3.79 and 2 at 3.80 Å)", "Zn": "4 Zn (1 at 2.60, 2 at 2.64 and 1 at 2.79 Å) and 6 Ce at 3.11 to 3.40 Å"}, "lowest_mixture_of_other_formulas": [{"formula": "CeZn3", "space_group": "Cmcm", "share_of_atoms": 0.667, "formation_energy_eV_per_atom": -0.332, "structure_is_from": "the Materials Project"}, {"formula": "CeZn", "space_group": "Pmma", "share_of_atoms": 0.333, "formation_energy_eV_per_atom": -0.266, "structure_is_by_analogy": true}], "energy_above_that_mixture_meV_per_atom": -41}, "measured": ["Measured at an unlisted temperature: a = 4.639 Å, b = 7.552 Å and c = 7.510 Å (Debray et al., Journal of Chemical Physics 56, 4325, 1972; COD 1524249). The relaxed volume is 3.4% smaller. In the measured cell, the relaxed fractional coordinates put every atom within 0.07 Å of its measured place.", "The measured magnetic order is antiferromagnetic, in ferromagnetic sheets stacked antiferromagnetically, at 4.2 K, by neutron diffraction (Debray et al., The Journal of Chemical Physics, 1972).", "The measured ordered moment of its Ce atoms is 1.6 ± 0.2 μB, at 4.2 K, by neutron diffraction (Debray et al., The Journal of Chemical Physics, 1972). In Ce the orbital moment opposes the spin and is often the larger, so the measured moment can't be compared with a calculated spin, and any nearness of the two is chance.", "The measured Néel temperature is 7.5 K (Debray et al., The Journal of Chemical Physics, 1972).", "A real order can be non-collinear, or repeat over a longer distance than any of the few arrangements that are calculated.", "An ordered moment that is measured by neutrons includes the orbital part, and in an antiferromagnet is lowered by zero-point fluctuations of the spins, while a calculated one is the spin within a sphere.", "Measured: volume 21.93 Å³/atom (diffraction)."], "structure": {"cell": {"a": 4.617, "b": 7.463, "c": 7.379}, "sites": [["Ce", "4e", 0, 0.25, 0.0453], ["Zn", "8h", 0, 0.0633, 0.6638]], "relaxed_in": "r²SCAN", "before_relaxation": {"source": "a measured one from the Crystallography Open Database", "space_group": "Imma", "cell": {"a": 4.639, "b": 7.552, "c": 7.51}, "sites": [["Ce", "4e", 0, 0.25, 0.036], ["Zn", "8h", 0, 0.058, 0.66]]}}, "notes_on_the_results": {"notes": ["DFT reaches this structure both by itself and after a learned potential has taken the relaxation's first steps. No distortion of lower symmetry was looked for, except any that an order of spins or orbitals brings, so the crystal may be unstable against one.", "The CeZn in the mixture lies 25 meV per atom below a measured form, which is in space group Pm-3m (COD 9008826).", "Another structure of this formula, one built by analogy in space group P6/mmm, lies 15 meV per atom above the crystal.", "The magnetic order is undecided, since the lowest states are too close to rank with confidence.", "In its magnetic order, a distortion strains the crystal by up to 0.3%, which is averaged out in the structure that is given."]}, "run_times": {"relaxation_and_ground_state": ["r²SCAN single point, 6 runs (6 atoms): from 17 s (360 k-points, light settings) to 3.1 min (360 k-points, spin-polarised, light settings) on 4 vCPUs (AMD EPYC), summing to 7.8 min.", "r²SCAN single point, 12 runs (spin-polarised): from 32 s (12 atoms, 180 k-points, light settings) to 8.7 min (24 atoms, 96 k-points, light settings) on 16 vCPUs (AMD EPYC), summing to 26 min.", "r²SCAN relaxation, 2 runs (6 atoms, spin-polarised): 38 s (320 k-points, 4 steps) and 3.5 min (360 k-points, 16 steps) on 16 vCPUs (AMD EPYC).", "r²SCAN relaxation (6 atoms, 108 k-points, spin-polarised, 4 steps): 54 s on 4 vCPUs (AMD EPYC).", "r²SCAN relaxation (12 atoms, 384 k-points, spin-polarised, 8 steps): 12 min on 32 vCPUs (AMD EPYC).", "r²SCAN relaxation, with its SCF unconverged (12 atoms, 384 k-points, spin-polarised): 2.2 min on 16 vCPUs (AMD EPYC).", "r²SCAN single point with band energies (12 atoms, 384 k-points, bands at 277 k-points, spin-polarised): 6.7 min on 16 vCPUs (AMD EPYC).", "Together these used 18 vCPU-hours."]}}